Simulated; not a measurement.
{"formula": "LaSi", "space_group": "Pnma", "property": "relaxed structure and ground state", "method": {"name": "B3LYP", "program": "dft", "in_general": "The crystal is relaxed with density functional theory in a plane-wave PAW code, using B3LYP, a hybrid functional that was fitted to molecules, with a fifth of exact exchange, with spin. DFT starts from a learned potential's guess (PET-MAD or PET-OMat) where that lies near the starting structure, and from the starting structure too where the guess goes far. A few collinear magnetic orders are tried wherever a moment survives, and the relaxation keeps the starting symmetry unless such an order lowers it. All this is at 0 K, for perfectly ordered crystals, without zero-point energy, spin–orbit coupling, a Hubbard U or long-range dispersion forces. Here r²SCAN relaxes each crystal first and searches its magnetic orders. B3LYP then relaxes it again on a coarser k-mesh, and its energy is corrected to the usual mesh by the change that r²SCAN shows between the two. In HSE06, where we tested it, that leaves an error of about 2 meV per atom in an insulator, and up to 20 in a metal. Where both functionals give a crystal no moments and a gap of over 0.15 eV, and r²SCAN shows that the coarser mesh displaces its structure, that is corrected in the same way."}, "notes": ["B3LYP began from r²SCAN's result, and ran on a coarser k-mesh. Its energy is corrected to the usual mesh by the change that r²SCAN shows between the two, which in a metal leaves it uncertain by 5 to 20 meV per atom."], "structure": {"cell": {"a": 8.596, "b": 4.056, "c": 6.131}, "sites": [["La", "4c", 0.1807, 0.25, 0.1137], ["Si", "4c", 0.0345, 0.25, 0.6194]], "relaxed_in": "B3LYP", "starting_structure": "a measured one from the Crystallography Open Database", "before_relaxation": {"space_group": "Pnma", "cell": {"a": 8.38, "b": 3.99, "c": 6.02}, "sites": [["La", "4c", 0.1801, 0.25, 0.1136], ["Si", "4c", 0.0303, 0.25, 0.6087]]}}, "values": {"volume_Å3_per_atom": 26.72, "density_g_per_cm3": 5.19, "formation_energy_eV_per_atom": -0.708, "band_gap_eV": 0.0, "magnetic_order": "none"}, "measured": ["Measured at an unlisted temperature: a = 8.380 Å, b = 3.990 Å and c = 6.020 Å (Raman and Steinfink, Acta Crystallographica 22, 688, 1967; COD 2310388). The relaxed volume is 6.2% larger. In the measured cell, the relaxed fractional coordinates put every atom within 0.08 Å of its measured place. One Si atom's 2 nearest Si in the measured crystal lie at a mean of 2.44 Å, and in the relaxed one the same atoms lie at a mean of 2.57 Å. Either the calculation or the measurement may be at fault, since published coordinates are often much less sure than the cell."], "notes_on_the_results": {"notes": ["Relaxed LaSi: space group Pnma, 8 atoms in the primitive cell, 26.72 Å³ per atom, 5.19 g/cm³", "Neighbours: La has 7 Si at 3.18 to 3.36 Å and 8 La (4 at 3.86, 2 at 3.96 and 2 at 4.06 Å). Si has 2 Si at 2.57 Å (104° apart) and 7 La at 3.18 to 3.36 Å.", "Formation energy: −0.708 eV per atom, from double hcp La (space group P6_3/mmc) and Si (space group Fd-3m).", "Magnetism: no moments. r²SCAN gives moments, which didn't survive in B3LYP. Weak ones can be lost as a run starts, so that isn't certain.", "r²SCAN had relaxed the crystal to 25.90 Å³ per atom.", "Band gap (B3LYP): none, so it is a metal."]}, "run_times": {"this_calculation": ["r²SCAN single point, 21 runs: from 6 s (8 atoms, 144 k-points, light settings) to 83 s (16 atoms, 96 k-points, spin-polarised, light settings) on 4 vCPUs, summing to 11 min.", "r²SCAN relaxation, 2 runs (8 atoms, 200 k-points, 5 steps): 11 s and 38 s (spin-polarised) on 4 vCPUs.", "r²SCAN single point (16 atoms, 96 k-points, spin-polarised, light settings): 10 min on 4 vCPUs (Intel Xeon Platinum 8488C).", "B3LYP single point, 3 runs (8 atoms, 72 k-points): from 89 s to 2.5 min (spin-polarised) on 16 vCPUs (Intel Xeon), summing to 5.8 min.", "B3LYP relaxation (8 atoms, 72 k-points, 7 steps): 5.4 min on 16 vCPUs (Intel Xeon).", "Together these used 4.4 vCPU-hours."]}}